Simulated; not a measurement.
{"subject": "Diffusion of one Au adatom on Si(111), with one H on each top Si atom", "series": ["Adatoms on Si(111), with one H on each top Si atom, in which the adatom changes"], "substrate": "The cell has H₁₈Si₅₄ and one adatom, in 11.53 × 11.53 Å at 120°, and is 25.5 Å high. The slab was cut from the bulk crystal, with 3 bilayers and an H-capped back. The lowest bilayer and its H are held. Its lattice constants are r²SCAN+rVV10's. The clean slab was relaxed in each semilocal method, also from one random shake, which found nothing lower by over 0.02 eV.", "method": {"r²SCAN+rVV10": "Plane-wave PAW in the DFT code, with a cutoff of 510 eV (the middle of a smooth one), 2 × 2 k-points centred on Γ, Gaussian smearing of 0.01 eV extrapolated to zero, and a dipole correction. Spin is collinear, with a free moment. Each site and saddle is converged to 0.03 eV/Å on DFT's own forces, and each saddle's DFT curvature along its path is negative or nearly zero, unless a doubt says otherwise. Forces had an SCF tolerance of 1e-6 eV an atom, which is looser than the default. Each energy had the default, and the program's search for lower electronic states.", "rev-vdW-DF2": "Converged in the same way in the same cell, with a cutoff of 510 eV. Its points began at r²SCAN+rVV10's, and it had no search of its own for other sites or paths.", "PBEsol": "Converged in the same way in the same cell, with a cutoff of 510 eV. Its points began at r²SCAN+rVV10's, and it had no search of its own for other sites or paths.", "HSE06+D3(BJ)": "Single points on r²SCAN+rVV10's structures, at 510 eV, with the search for lower electronic states. D3 has its published weights, under which its coefficients can jump along a path, so the barriers are HSE06's without it. Only each route's highest saddle was repeated.", "search": "The learned potential PET-MAD-S v1.6.0, corrected to this case's 56 r²SCAN+rVV10 points, proposed the structures. From 8 unlike places it found 6 sites and traced 12 paths between sites. Exchange with the surface's atoms isn't covered. Every energy here is DFT's, but which sites a saddle joins, and the stability of each point in other directions, rest on that corrected potential. Routes that stop at a minimum beneath the surface weren't sought.", "left_out": "The energies have no zero-point or thermal part, and no spin–orbit coupling. The cell is neutral, and the surface has no defects but those named."}, "known_errors": ["Against 87 measured barriers on flat faces, mostly of metals, r²SCAN+rVV10's median error is 26% (0.08 eV), more often too high than too low, which misses our mark of 20%. Between cases that share an adatom or a substrate and differ by over 0.1 eV, it has the right order in 169 of 186 pairs, with a mean error of 47% of the mean difference. The measurements have errors too, and those of different laboratories sometimes differ severalfold. Only 9 of them aren't on metals (Ge(001), Si(001), TiO2(110), graphene), and there the median error is 31% (0.09 eV), or 26% in PBEsol.", "Against 26 measured adsorption energies of metal atoms, nearly all on metals, r²SCAN+rVV10's median error is 26% (0.53 eV; always guessing the measured median gives 15%), and it binds too strongly in 21. That misses our mark of 10%.", "A harder search from other starts, begun on another potential, was made for 19 random cases of this sort (4 slower ones, on the less symmetric faces above all, had not ended, and may do worse). It changed 1 of 18 barriers by over 0.03 eV (+0.12 eV), and 3 more had a value in only one of the searches. Rearranged structures are only met by chance, and it met one over 0.1 eV below the usual search's lowest in 4 of those cases. In one its lowest site was 0.1 eV (3%) lower.", "Thicker or wider slabs of this sort weren't tried with an adatom."], "meanings": "An adsorption energy is from the clean slab and the free atom, and is negative where the atom binds. A barrier for hopping is the highest saddle on the lowest route that was found from the adatom's lowest site to a copy of it, less that site's energy. A structure counts as rearranged, and not as a site, if an atom of the slab has left its place, or if the adatom lies over 2 Å below where it would touch the slab from above (by covalent radii). Hydrogen isn't counted in that height, and at a site the hydrogens may have turned, and one may have left its atom, by up to 4.2 Å.", "doubts": ["Some of these results are doubtful; see the notes after them."], "energies_eV": {"barrier for hopping, in the easiest direction": {"r²SCAN+rVV10": 0.551, "rev-vdW-DF2": 0.576, "PBEsol": 0.336, "HSE06": 0.652}, "adsorption energy": {"r²SCAN+rVV10": -1.614, "rev-vdW-DF2": -1.375, "PBEsol": -1.764, "HSE06+D3(BJ)": -1.284}}, "agreement_between_methods": ["The barrier for hopping spans 0.316 eV among these 4 methods, or 60% of their mean size.", "The adsorption energy spans 0.480 eV among these 4 methods, or 32% of their mean size.", "They agree on the sign of each energy that more than one of them gives."], "rates_per_second": {"about": "At 25, 100, 250 and 400 °C, for crossing one copy of that saddle from the site that its barrier counts from, by transition-state theory with no tunnelling or recrossing. The prefactors haven't been checked against measurements, and an error of 0.1 eV in a barrier changes a rate 49-fold at 25 °C and 5.6-fold at 400 °C.", "hopping, in the easiest direction": {"prefactor": "6.2e12, 7.8e12, 1.1e13, 1.4e13 (assumed to be kT/h, so these rates may be tenfold off or more)", "r²SCAN+rVV10": "3.0e3, 2.8e5, 5.4e7, 1.1e9", "rev-vdW-DF2": "1.1e3, 1.3e5, 3.1e7, 6.8e8", "PBEsol": "1.3e7, 2.3e8, 6.3e9, 4.3e10", "HSE06": "5.9e1, 1.2e4, 5.7e6, 1.8e8", "fastest_over_slowest": "2.2e5, 1.9e4, 1.1e3, 2.3e2"}}, "routes_in_r²SCAN+rVV10": {"barrier for hopping, in the easiest direction": "Routes of this height span the whole plane. On the corrected potential one of them has 5 moves, of 0.9, 0.4, 0.9, 1.3 and 1.4 Å, and advances by (-3.8, 0.0) Å. At its highest saddle it is mostly the surface's atoms that move."}, "sites_and_saddles_in_r²SCAN+rVV10": {"lowest site": {"nearest_neighbours_A": "1 H at 1.61, 1 Si at 2.35, 1 Si at 2.78", "height_over_the_clean_slab's_outermost_atom_A": 0.37, "most_displaced_atom_of_the_slab": "H, by 2.28 Å, with its neighbours 1 Au at 1.61 Å", "adatom's_Hirshfeld_moment_muB": 0.21, "cell's_moment_muB": 1.0, "highest_filled_and_lowest_empty_level_at_the_sampled_k_points_from_the_vacuum_eV": {"r²SCAN+rVV10": [-5.19, -4.62], "HSE06+D3(BJ)": [-5.42, -4.49]}, "atoms_around_the_adatom_A": "Au 0.00 0.00 0.00; H 0.06 -0.01 1.61; Si 1.07 -0.63 -2.00; Si -0.93 0.52 -2.57; H -0.94 2.82 -0.36; H -2.92 -0.62 -0.36; Si -0.92 2.76 -1.86; Si -2.86 -0.60 -1.86; Si 2.96 0.53 -2.64; H 2.93 2.72 -0.36; Si 1.01 -2.86 -2.64; H -0.90 -3.92 -0.36"}, "saddle of the hop": {"energy_over_the_lowest_site_eV": 0.551, "nearest_neighbours_A": "1 H at 1.61, 1 H at 1.64, 2 Si at 2.50, 1 Si at 2.72", "height_over_the_clean_slab's_outermost_atom_A": 0.13, "most_displaced_atom_of_the_slab": "H, by 1.83 Å, with its neighbours 1 Au at 1.61 Å", "adatom's_Bader_charge_e": -0.27, "adatom's_Hirshfeld_moment_muB": 0.09, "cell's_moment_muB": 1.0, "highest_filled_and_lowest_empty_level_at_the_sampled_k_points_from_the_vacuum_eV": {"r²SCAN+rVV10": [-4.86, -4.54], "HSE06+D3(BJ)": [-5.01, -4.41]}, "adatom's_rough_share_of_the_motion_along_the_path": 0.03, "atoms_around_the_adatom_A": "Au 0.00 0.00 0.00; H -0.35 0.81 1.35; H 0.82 -1.30 0.57; Si -0.84 1.71 -1.61; Si 1.03 -1.51 -1.71; Si -0.92 -0.46 -2.52; H -2.74 -1.54 -0.17; H 2.98 1.77 -0.13; Si -2.80 -1.57 -1.67; Si 2.97 1.77 -1.63; Si 2.98 -0.44 -2.40; Si 1.04 2.86 -2.39"}, "other site 1": {"energy_over_the_lowest_site_eV": 0.513, "nearest_neighbours_A": "2 H at 1.87, 2 Si at 2.71, 1 Si at 2.89", "height_over_the_clean_slab's_outermost_atom_A": 0.38, "most_displaced_atom_of_the_slab": "H, by 0.12 Å", "adatom's_Bader_charge_e": -0.16, "adatom's_Hirshfeld_moment_muB": 0.46, "cell's_moment_muB": 1.0, "highest_filled_and_lowest_empty_level_at_the_sampled_k_points_from_the_vacuum_eV": {"r²SCAN+rVV10": [-4.42, -3.94]}, "atoms_around_the_adatom_A": "Au 0.00 0.00 0.00; H 0.97 -1.57 -0.29; H -0.88 1.62 -0.29; Si 0.99 -1.64 -1.91; Si -0.94 1.69 -1.91; Si -0.95 -0.54 -2.67; H -2.85 -1.64 -0.39; H 2.91 1.69 -0.37; Si -2.86 -1.65 -1.88; Si 2.90 1.68 -1.86; Si 2.91 -0.53 -2.64; Si 0.99 2.80 -2.64"}}, "clean_surface": {"band_edges_on_a_Γ_centred_3x3_mesh_from_the_vacuum_eV": {"r²SCAN+rVV10": [-4.92, -3.63], "HSE06+D3(BJ)": [-5.15, -3.44]}, "the_same_at_the_k_points_of_the_adatom's_runs,_which_can_miss_the_edges": {"r²SCAN+rVV10": [-4.92, -3.63], "HSE06+D3(BJ)": [-5.15, -3.44]}}, "free_atom": {"moment_muB": {"r²SCAN+rVV10": 1.0, "rev-vdW-DF2": 1.0, "PBEsol": 1.0, "HSE06+D3(BJ)": 1.0}}, "notes_on_the_results": {"doubts": ["At the lowest site one Si–H bond has gone from 1.50 to 3.80 Å, with that H 1.61 Å from the adatom. So the adsorption energy includes a partial or whole reaction with the surface, and a hop may break and remake such bonds. Routes on which the atom carries that H away weren't counted, and may be far easier.", "For the saddle of the hop, the program warned in rev-vdW-DF2 that it couldn't confirm the electronic state as the lowest."]}, "run_times": ["r²SCAN+rVV10 relaxation of a clean slab (72 atoms): 49 s on 16 vCPUs (AMD EPYC).", "search for sites and paths on the learned potential PET-MAD-S v1.6.0 (73 atoms): 185 s on 8 vCPUs (AMD EPYC).", "r²SCAN+rVV10 single points that steer the search in the DFT code, 16 runs (73 atoms): 35 to 95 s each on 16 vCPUs (AMD EPYC, AMD EPYC 9755, Intel Xeon, Intel Xeon 6975P-C).", "search for sites and paths on the learned potential PET-MAD-S v1.6.0, corrected to the DFT points so far, 3 runs (73 atoms): 342 to 915 s each on 8 vCPUs (AMD EPYC).", "search for sites and paths on the learned potential PET-MAD-S v1.6.0, corrected to the DFT points so far (73 atoms): 240 s on 16 vCPUs (Intel Xeon).", "r²SCAN+rVV10 points that settle a minimum, and its search for lower states, in the DFT code, 2 runs (73 atoms): 186 to 339 s each on 16 vCPUs (AMD EPYC 9755, Intel Xeon).", "r²SCAN+rVV10 points that settle a saddle, and its search for lower states, in the DFT code, 3 runs (73 atoms): 199 to 1,723 s each on 16 vCPUs (AMD EPYC, Intel Xeon).", "r²SCAN+rVV10 single point of a clean slab, with the search for lower states, in the DFT code (72 atoms): 60 s on 16 vCPUs (AMD EPYC).", "r²SCAN+rVV10 states of a free atom in the DFT code (1 atoms): 33 s on 8 vCPUs (AMD EPYC).", "r²SCAN+rVV10 single point of a clean slab, for its band edges, in the DFT code (72 atoms): 6 s on one H200.", "rev-vdW-DF2 relaxation of a clean slab, 2 runs (72 atoms): 23 to 64 s each on 16 vCPUs (AMD EPYC).", "rev-vdW-DF2 single point of a clean slab, with the search for lower states, in the DFT code (72 atoms): 39 s on 16 vCPUs (AMD EPYC).", "rev-vdW-DF2 states of a free atom in the DFT code (1 atoms): 26 s on 8 vCPUs (AMD EPYC).", "rev-vdW-DF2 points that settle a minimum, and its search for lower states, in the DFT code (73 atoms): 148 s on 16 vCPUs (Intel Xeon 6975P-C).", "rev-vdW-DF2 points that settle a saddle, and its search for lower states, in the DFT code (73 atoms): 373 s on 16 vCPUs (Intel Xeon).", "PBEsol relaxation of a clean slab, 2 runs (72 atoms): 12 to 44 s each on 16 vCPUs (AMD EPYC).", "PBEsol single point of a clean slab, with the search for lower states, in the DFT code (72 atoms): 54 s on 16 vCPUs (AMD EPYC).", "PBEsol states of a free atom in the DFT code (1 atoms): 11 s on 8 vCPUs (AMD EPYC).", "PBEsol points that settle a minimum, and its search for lower states, in the DFT code (73 atoms): 84 s on 16 vCPUs (AMD EPYC).", "PBEsol points that settle a saddle, and its search for lower states, in the DFT code (73 atoms): 179 s on 16 vCPUs (AMD EPYC).", "HSE06+D3(BJ) single point of a clean slab, with the search for lower states, in the DFT code (72 atoms): 23 s on one H100.", "HSE06+D3(BJ) states of a free atom in the DFT code (1 atoms): 36 s on 8 vCPUs (AMD EPYC).", "HSE06+D3(BJ) single point of a clean slab, for its band edges, in the DFT code (72 atoms): 10 s on one H100.", "HSE06+D3(BJ) single points, with the search for lower states, in the DFT code (73 atoms): 1,124 s on 32 vCPUs (Intel Xeon)."]}